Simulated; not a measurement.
{"formula": "Mg3Cr2Al18", "space_group": "Fd-3m", "property": "vacancy", "of": {"defect": "Al vacancy", "site": ["Al", "96g", 0.058, 0.058, 0.3263], "charge": 0}, "method": {"name": "r²SCAN supercell, relaxed in a fixed cell", "program": "dft", "known_error": "In 25 pure metals the vacancy's energy was 0.3 eV from the measured one on average and up to 1.1 eV off; no alloy or metallic compound was checked, and of magnetic compounds only two oxides, whose O vacancies were 0.3 and 0.9 eV too high."}, "notes": ["It is in a ferromagnetic supercell of 92 atoms that repeats every 10.2 Å.", "In the compound the chemical potential of Al is at most its element's, and wherever it is lower, the vacancy costs less by as much.", "An element's sites are numbered in the order in which the structure lists them.", "The remaining notes are on the crystal's structure and ground state.", "r²SCAN can give a metal moments that are too large, or that the real one lacks, and can choose the wrong order."], "structure": {"origin_choice": 2, "cell": {"a": 14.408}, "sites": [["Mg", "8a", 0.125, 0.125, 0.125], ["Mg", "16c", 0, 0, 0], ["Cr", "16d", 0.5, 0.5, 0.5], ["Al", "48f", 0.4879, 0.125, 0.125], ["Al", "96g", 0.058, 0.058, 0.3263]], "relaxed_in": "r²SCAN", "starting_structure": "a calculated one from the Materials Project"}, "values": {"formation_energy_with_its_atom_put_in_its_element_eV": 0.84, "the_same_with_no_atom_moved_eV": 1.01, "element_as": "fcc Al (space group Fm-3m)", "change_of_net_moment_muB": -0.1}, "ground_state": {"method": "r²SCAN", "program": "dft", "energy_above_hull_meV_per_atom": 0, "magnetic_order": "ferromagnetic"}, "notes_on_the_results": {"notes": ["Of the sites that DFT relaxed, the cheapest is Al2.", "Relaxing moves the nearest atoms: 8 Al by 0.06 Å inwards on average; 1 Cr by 0.12 Å outwards; 3 Mg by 0.01 Å inwards on average.", "A learned potential (PET-OMat) gave DFT its first guesses, and found no other low minimum by pushing the atoms around this vacancy. Also relaxed: Al1, 0.17 eV higher (its largest move is Al's 0.12 Å)."]}, "run_times": {"this_property": ["The learned potential PET-OMat, relaxations of a supercell with a vacancy (91 atoms, 2 defect positions): 48 s on 16 vCPUs (AMD EPYC).", "r²SCAN relaxation in a fixed cell, 3 runs (18 k-points, spin-polarised, 4 steps): from 89 s to 1.8 min (both of those: 91 atoms) on 16 vCPUs (AMD EPYC), summing to 4.9 min.", "r²SCAN single point, 6 runs (spin-polarised): from 17 s (46 atoms, 36 k-points) to 5.7 min (91 atoms, 96 k-points) on 16 vCPUs (AMD EPYC), summing to 13 min.", "Together these used 4.9 vCPU-hours.", "Its runs, timed or not, include those on the perfect crystal, but not any shared ones behind its element's energy."]}}